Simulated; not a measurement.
{"formula": "Gd2O2Se", "space_group": "P-3m1", "property": "magnetic ground state among collinear orders", "method": {"name": "r²SCAN", "program": "dft", "known_error": "On compounds whose moments are Gd's in our tests, it told rightly whether a magnet has a net moment or is an antiferromagnet in 74 of 88, and gave a net moment to 14 of the 68 antiferromagnets. Its competing phases and elements may have used one too. Put on one zero, their energies agreed within 0.13 meV per atom in nine of ten, but about one magnetic run in fifty ended in another state."}, "notes": ["The moments are spins alone, and a site's is that within a sphere whose radius is about 0.4 of its atom's shortest bond.", "The gap in r²SCAN is typically 20 to 30% too narrow, by our tests."], "caution": "Some of these results are doubtful; see the notes after them.", "structure": {"cell": {"a": 3.891, "c": 6.878}, "sites": [["Gd", "2d", "1/3", "2/3", 0.2898], ["O", "2d", "1/3", "2/3", 0.6251], ["Se", "1a", 0, 0, 0]], "relaxed_in": "r²SCAN", "starting_structure": "a measured one from the Crystallography Open Database"}, "values": {"magnetic_order": "antiferromagnetic", "kind_of_order_is_decided_in_this_method": true, "net_moment_μB_per_formula_unit": 0.0, "site_moments_μB": {"Gd": [6.86, -6.86]}, "list_of_orders": [{"order": "the ground state's order (spins opposed in 2/3 of the Gd–Gd pairs at 3.66 Å, 1/3 at 4.58 Å and all at 6.01 Å)", "energy_meV_per_magnetic_atom": -5.8}, {"order": "spins opposed in 1/3 of the Gd–Gd pairs at 3.66 Å, 1/3 at 4.58 Å and all at 6.01 Å", "energy_meV_per_magnetic_atom": -5.0}, {"order": "spins opposed in all of the Gd–Gd pairs at 3.66 Å, all at 4.58 Å and all at 6.01 Å", "energy_meV_per_magnetic_atom": -4.8}, {"order": "spins opposed in 2/3 of the Gd–Gd pairs at 3.66 Å, 2/3 at 4.58 Å and none at 6.01 Å", "energy_meV_per_magnetic_atom": -4.5}, {"order": "parallel spins", "energy_meV_per_magnetic_atom": 0}]}, "ground_state": {"method": "r²SCAN", "program": "dft", "energy_above_hull_meV_per_atom": 0}, "notes_on_the_results": {"notes": ["By their coarse meshes of k-points, the list's energies can be several meV off.", "Learned potentials relaxed some other structures of this formula and put them higher, and DFT didn't calculate them, so one may still be lower.", "Spins are opposed in 2/3 of the Gd–Gd pairs at 3.66 Å and in 2/3 at 3.89 Å. The pairs that Se bridges at over 140° are Gd–Se–Gd at 6.01 Å (180°), all opposed.", "This is the lowest state found from eight collinear starts. The list's distances and energies, per Gd, are from rougher runs with fewer k-points, on the structure relaxed from parallel spins. With the full k-points, and relaxed only where that promised a gain, this state lies 5.8 meV per Gd below parallel spins. Relaxing this order promised next to no gain, so its structure is the one to which the parallel start relaxed. The list leaves out further states, from −3.7 up."]}}